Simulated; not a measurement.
{"formula": "NaMg(SO4)F·2H2O", "space_group": "P2_1/m", "property": "lattice thermal conductivity", "of": {"temperature_K": 300}, "method": {"name": "the phonons' Boltzmann equation with three-phonon, four-phonon and isotope scattering, and wave-like tunnelling between branches, on forces from r²SCAN", "program": "The DFT code, phono3py 4.13 and FourPhonon 1.3, with our own scripts for the force constants", "known_error": "In our tests near 300 K, some in PBEsol, crystals that were too anharmonic for this method or had imaginary modes came out at 0.3 to 4 times the measured value."}, "notes": ["An element's sites are numbered in the order in which the structure lists them.", "Wavevectors q are in the reciprocal axes of the conventional cell.", "The remaining notes are on the crystal's structure and ground state.", "The gap in r²SCAN is typically 20 to 30% too narrow, by our tests."], "caution": "Some of these results are doubtful; see the notes after them.", "structure": {"cell": {"a": 5.687, "b": 7.201, "c": 7.171, "beta": 113.2}, "sites": [["Na", "2e", 0.37, 0.25, 0.8051], ["Mg", "2a", 0, 0, 0], ["H", "4f", 0.3006, 0.5942, 0.3748], ["H", "4f", 0.4277, 0.0708, 0.3071], ["S", "2e", 0.8518, 0.25, 0.3072], ["O", "2e", 0.1123, 0.25, 0.4599], ["O", "2e", 0.6636, 0.25, 0.4077], ["O", "4f", 0.2019, 0.5825, 0.8245], ["O", "4f", 0.33, 0.5441, 0.2595], ["F", "2e", 0.118, 0.25, 0.9823]], "relaxed_in": "r²SCAN", "starting_structure": "a measured one from the Crystallography Open Database"}, "values": {"conductivity_W_per_m_K": null}, "ground_state": {"method": "r²SCAN", "program": "dft", "energy_above_hull_meV_per_atom": 0, "magnetic_order": "none"}, "notes_on_the_results": {"notes": ["The conductivity isn't settled, since the calculation gives its phonons a mean width of 8.6% of their frequencies, which is too wide for the method, whose limit is 8%. That width may be the method's error, since the crystal has stiff bonds, with phonons up to 3622 cm⁻¹, and where such bonds swing, as in a molecular ion, this method can overstate four-phonon scattering. Without four-phonon scattering, whose calculated rates are unsure once they are so high, the mean width would be 3.1%. The fitted force constants give no imaginary phonon.", "The solution itself came to 1.67 W/(m K), as a mean over directions. That and the figures below may be far off, and count as no values. In our tests, crystals that were too anharmonic mostly came out at 0.4 to 0.9 times their measured conductivities, but CuI at 4 times. The force constants were fitted to the forces in 70 randomly displaced supercells, with Born charges found by perturbation theory with r²SCAN.", "By direction, the solution came to 1.63 W/(m K) along a, 1.96 along b and 1.61 along c, and its principal values are 1.26, 1.77 and 1.96. The lowest lies 32° from the normal to a and b.", "The heat capacity is 2.53 MJ/(m³ K). In displacements as large as classical thermal motion's, the cubic forces are 16% of the harmonic ones. The strongest bonds set that figure, which says little of a loosely held atom. Over all the modes, most of which carry little heat, the phonons' widths are on average 8.6% of their frequencies, and would be 3.1% without four-phonon scattering. Four-phonon collisions make 29% of the scattering of those that carry the heat.", "Half of the heat is carried by phonons below 65 cm⁻¹, and nine tenths below 372, in a spectrum that reaches 3622 and whose widest gap runs from 1725 to 3427. Half is carried by free paths of over 4.9 nm, in modes that hold 0.94% of the heat capacity. Half is carried by phonons that are faster than 2.9 km/s, and half by those that live longer than 2.0 ps. These medians follow whichever modes still carry the heat, so more scattering can raise them.", "By frequency, in steps of 50 cm⁻¹ from zero, the shares of the heat are 36, 28, 6, 5, 6, 3, 3, 5 and 4%, with 4% above 450. By branch, counted from the lowest at each wavevector, the first 6 carry 17, 21, 19, 4, 2 and 2%, and the other 78 together 35%.", "These are the 8 modes with the largest shares of the heat on this mesh of 175 wavevectors, each with its number of equivalent wavevectors, its frequency, speed and lifetime, and their joint share: branch 3 at q = (1/7, 0, 0), ×2, 45 cm⁻¹, 5.3 km/s, 8.7 ps, 6.9%; branch 3 at q = (0, 0, 1/5), ×2, 53 cm⁻¹, 4.6 km/s, 6.0 ps, 4.0%; branch 2 at q = (1/7, 0, 0), ×2, 28 cm⁻¹, 2.9 km/s, 15 ps, 3.6%; branch 2 at q = (0, 0, 1/5), ×2, 30 cm⁻¹, 3.1 km/s, 12 ps, 3.5%; branch 3 at q = (1/7, 0, −1/5), ×2, 65 cm⁻¹, 5.3 km/s, 3.7 ps, 3.2%; branch 2 at q = (1/7, 1/5, 0), ×4, 44 cm⁻¹, 3.3 km/s, 4.9 ps, 2.9%; branch 1 at q = (0, 0, 1/5), ×2, 28 cm⁻¹, 2.7 km/s, 12 ps, 2.8%; branch 1 at q = (1/7, 0, −1/5), ×2, 33 cm⁻¹, 3.0 km/s, 9.7 ps, 2.8%. The modes nearest Γ also stand for the longer waves that the mesh misses, so their shares, and those of the lowest frequencies, depend on the mesh. The four-phonon rates are sampled at random, so the lifetime and share of a mode that is scattered mostly that way can be far off.", "It would be 41% higher without four-phonon scattering, the same with one isotope of each element, and 1% lower by relaxation times, which treat every collision as resisting the flow. Tunnelling between modes gives 37% of it, or 0.62 W/(m K), which is left out of the shares of the heat above. Our own correction for the longest sound waves, which phono3py's mesh samples poorly, gives 11% of the conductivity. In grains of 100 nm, whose walls scatter every phonon, it is 1.54 W/(m K), or 92% as much. That includes 0.62 W/(m K) of tunnelling, which was calculated again with the walls' scattering added to the modes' widths. Of the heat in those grains, tunnelling aside, half is carried below 77 cm⁻¹ and nine tenths below 374, and the lowest three branches carry 52%. With tunnelling, the conductivity within such a grain is 1.43 W/(m K) along a, 1.91 along b and 1.44 along c. Tunnelling isn't calculated again for the mean values without four-phonon scattering and with one isotope of each element, but is held at 0.62 W/(m K).", "By the fitted force constants, the lowest optical mode at Γ is 69 cm⁻¹, with 74% of its kinetic energy on O (40% on O3 and 21% on O1) and 24% on Na; and the lowest mode of the waves that double the cell, at q = (0, 1/2, 0), is 56 cm⁻¹, with 59% of its kinetic energy on O (22% on O3 and 16% on O1), 12% on S and 11% on Mg. A mode can be low because its atoms are heavy, so these shares needn't show which atom is held most loosely.", "At 300 K its phonons are strongly damped. Heat then also shifts their frequencies, which is left out, and can change the value by a third or more. The widths and the four-phonon share may be too high, and the conductivity too low, since the crystal has stiff bonds, with phonons up to 3622 cm⁻¹, and where such bonds swing, as in a molecular ion, this method can overstate four-phonon scattering. Hydrogen's zero-point motion is large, and its effect on the force constants is left out. In our test, r²SCAN gave LiH 1.5 times its measured conductivity, and NaH 3 times a pressed pellet's.", "A separate calculation of its harmonic spectrum, by frozen waves, found no imaginary mode at its own wavevectors."]}, "run_times": {"this_property": ["Drawing of randomly displaced supercells: 4 s on 4 vCPUs (AMD EPYC).", "r²SCAN single point, 74 runs: from 6 s (84 atoms, 6 k-points) to 20 s (140 atoms, 6 k-points) on 16 vCPUs (AMD EPYC), summing to 15 min.", "r²SCAN DFPT permittivity and Born charges with their ground state (28 atoms, 40 k-points, further k-points of its own for the field's response): 13 s on 16 vCPUs (AMD EPYC).", "phono3py and FourPhonon, phonon Boltzmann transport with three-phonon scattering and randomly sampled four-phonon processes, after a fit of force constants to given forces (28 atoms, 175 three-phonon q-points): 9.8 min on 16 vCPUs (AMD EPYC).", "Together these used 6.7 vCPU-hours."]}}